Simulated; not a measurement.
{"series": "Core levels after adsorption of SiMe3(NMe2) on monoclinic ZrO₂(-111)", "what_changes": "how the surface is ended", "about": "These values are gathered from the members' own records, and the series may have further members that aren't given here. A pair of members is compared in the methods that have both. The methods disagree on it if two put it in opposite orders, each by more than any stated margin, and it's otherwise too close to tell if one is within that margin. Signs are counted likewise. A percentage is null where the mean size is within the margin. Agreement between methods doesn't show that they're right.", "quantities": [{"quantity": "Si 2p3/2 binding energy from the clean face's vacuum level, in eV", "methods_and_checks": ["Plane-wave PAW DFT in VASP 6.6.1, as the difference of total energies with and without a core hole, corrected on a surface for the hole's periodic images. Each functional takes the same structure, which r²SCAN+rVV10 in our DFT code relaxed, mostly from a learned potential's proposal. Each element's binding energies are tied to one measured line, so the functionals' agreement on their size shows little, and it's their changes between members that test them. The runs have a frozen core, and on our test molecules r²SCAN's 2p shifts of Al, Si, P and S were on average 6 to 7% larger than all-electron PySCF's, by up to 0.6 eV, and some metals' were off by as large a share or more. A small shift whose initial- and final-state parts nearly cancel can be off by a larger one. A member with unlike atoms of an element gives the sort that its note names. Unless the quantity names an element, that atom can be of another element from one member to the next, as the one that binds comes first. Outside metals each face has its own zero, its vacuum level, so a change of binding energy between faces includes that of their potentials, and spectra wouldn't show it as it stands. Members can differ in their site and coverage, and their own records have the known errors."], "members": [{"member": "bare monoclinic ZrO₂(-111)", "note": "2p3/2 of Si in SiMe3(NMe2), bonded to N and 3 C; its sort is unchecked against measurements", "r²SCAN": 106.11, "HSE06": 106.15, "PBEsol": 106.08}, {"member": "hydroxylated monoclinic ZrO₂(-111), with 4.5 bridging OH per nm²", "note": "2p3/2 of Si in SiMe3(NMe2), bonded to N and 3 C; its sort is unchecked against measurements", "r²SCAN": 105.7, "HSE06": 105.74, "PBEsol": 105.65}], "agreement": {"margin": 0.1, "all methods": {"on_each_member's_sign": {"agree": 2, "disagree": 0}, "on_each_pair's_order": {"agree": 1, "disagree": 0}}, "HSE06 against r²SCAN": {"on_each_member's_sign": {"agree": 2, "disagree": 0}, "on_each_pair's_order": {"agree": 1, "disagree": 0}, "mean_difference": 0.04, "mean_absolute_difference_as_percent_of_the_mean_size": 0.0, "mean_absolute_difference_in_changes_between_members_as_percent_of_their_mean_size": 0.0}, "PBEsol against r²SCAN": {"on_each_member's_sign": {"agree": 2, "disagree": 0}, "on_each_pair's_order": {"agree": 1, "disagree": 0}, "mean_difference": -0.04, "mean_absolute_difference_as_percent_of_the_mean_size": 0.0, "mean_absolute_difference_in_changes_between_members_as_percent_of_their_mean_size": 4.9}}}, {"quantity": "shift from free SiMe3(NMe2)'s Si bonded to N and 3 C, in eV", "methods_and_checks": ["Plane-wave PAW DFT in VASP 6.6.1, as the difference of total energies with and without a core hole, corrected on a surface for the hole's periodic images. Each functional takes the same structure, which r²SCAN+rVV10 in our DFT code relaxed, mostly from a learned potential's proposal. Each element's binding energies are tied to one measured line, so the functionals' agreement on their size shows little, and it's their changes between members that test them. The runs have a frozen core, and on our test molecules r²SCAN's 2p shifts of Al, Si, P and S were on average 6 to 7% larger than all-electron PySCF's, by up to 0.6 eV, and some metals' were off by as large a share or more. A small shift whose initial- and final-state parts nearly cancel can be off by a larger one. A member with unlike atoms of an element gives the sort that its note names. Unless the quantity names an element, that atom can be of another element from one member to the next, as the one that binds comes first. Outside metals each face has its own zero, its vacuum level, so a change of binding energy between faces includes that of their potentials, and spectra wouldn't show it as it stands. Members can differ in their site and coverage, and their own records have the known errors."], "members": [{"member": "bare monoclinic ZrO₂(-111)", "note": "2p3/2 of Si in SiMe3(NMe2), bonded to N and 3 C; counted from free SiMe3(NMe2)'s Si bonded to N and 3 C; its sort is unchecked against measurements", "r²SCAN": 0.26, "HSE06": 0.27, "PBEsol": 0.22}, {"member": "hydroxylated monoclinic ZrO₂(-111), with 4.5 bridging OH per nm²", "note": "2p3/2 of Si in SiMe3(NMe2), bonded to N and 3 C; counted from free SiMe3(NMe2)'s Si bonded to N and 3 C; its sort is unchecked against measurements", "r²SCAN": -0.16, "HSE06": -0.14, "PBEsol": -0.21}], "agreement": {"margin": 0.1, "all methods": {"on_each_member's_sign": {"agree": 2, "disagree": 0}, "on_each_pair's_order": {"agree": 1, "disagree": 0}}, "HSE06 against r²SCAN": {"on_each_member's_sign": {"agree": 2, "disagree": 0}, "on_each_pair's_order": {"agree": 1, "disagree": 0}, "mean_difference": 0.015, "mean_absolute_difference_as_percent_of_the_mean_size": 7.1, "mean_absolute_difference_in_changes_between_members_as_percent_of_their_mean_size": 2.4}, "PBEsol against r²SCAN": {"on_each_member's_sign": {"agree": 2, "disagree": 0}, "on_each_pair's_order": {"agree": 1, "disagree": 0}, "mean_difference": -0.045, "mean_absolute_difference_as_percent_of_the_mean_size": 21.4, "mean_absolute_difference_in_changes_between_members_as_percent_of_their_mean_size": 2.4}}}, {"quantity": "N 1s binding energy from the clean face's vacuum level, in eV", "methods_and_checks": ["Plane-wave PAW DFT in VASP 6.6.1, as the difference of total energies with and without a core hole, corrected on a surface for the hole's periodic images. Each functional takes the same structure, which r²SCAN+rVV10 in our DFT code relaxed, mostly from a learned potential's proposal. Each element's binding energies are tied to one measured line, so the functionals' agreement on their size shows little, and it's their changes between members that test them. The runs have a frozen core, and on our test molecules r²SCAN's 2p shifts of Al, Si, P and S were on average 6 to 7% larger than all-electron PySCF's, by up to 0.6 eV, and some metals' were off by as large a share or more. A small shift whose initial- and final-state parts nearly cancel can be off by a larger one. A member with unlike atoms of an element gives the sort that its note names. Unless the quantity names an element, that atom can be of another element from one member to the next, as the one that binds comes first. Outside metals each face has its own zero, its vacuum level, so a change of binding energy between faces includes that of their potentials, and spectra wouldn't show it as it stands. Members can differ in their site and coverage, and their own records have the known errors."], "members": [{"member": "bare monoclinic ZrO₂(-111)", "note": "1s of N in SiMe3(NMe2), bonded to 2 C and Si, and to Zr of the surface; its sort is unchecked against measurements", "r²SCAN": 404.21, "HSE06": 404.29, "PBEsol": 404.34}, {"member": "hydroxylated monoclinic ZrO₂(-111), with 4.5 bridging OH per nm²", "note": "1s of N in SiMe3(NMe2), bonded to 2 C and Si, and to Zr of the surface; its sort is unchecked against measurements", "r²SCAN": 403.59, "HSE06": 403.65, "PBEsol": 403.7}], "agreement": {"margin": 0.1, "all methods": {"on_each_member's_sign": {"agree": 2, "disagree": 0}, "on_each_pair's_order": {"agree": 1, "disagree": 0}}, "HSE06 against r²SCAN": {"on_each_member's_sign": {"agree": 2, "disagree": 0}, "on_each_pair's_order": {"agree": 1, "disagree": 0}, "mean_difference": 0.07, "mean_absolute_difference_as_percent_of_the_mean_size": 0.0, "mean_absolute_difference_in_changes_between_members_as_percent_of_their_mean_size": 3.2}, "PBEsol against r²SCAN": {"on_each_member's_sign": {"agree": 2, "disagree": 0}, "on_each_pair's_order": {"agree": 1, "disagree": 0}, "mean_difference": 0.12, "mean_absolute_difference_as_percent_of_the_mean_size": 0.0, "mean_absolute_difference_in_changes_between_members_as_percent_of_their_mean_size": 3.2}}}, {"quantity": "shift from free SiMe3(NMe2)'s N bonded to 2 C and Si, in eV", "methods_and_checks": ["Plane-wave PAW DFT in VASP 6.6.1, as the difference of total energies with and without a core hole, corrected on a surface for the hole's periodic images. Each functional takes the same structure, which r²SCAN+rVV10 in our DFT code relaxed, mostly from a learned potential's proposal. Each element's binding energies are tied to one measured line, so the functionals' agreement on their size shows little, and it's their changes between members that test them. The runs have a frozen core, and on our test molecules r²SCAN's 2p shifts of Al, Si, P and S were on average 6 to 7% larger than all-electron PySCF's, by up to 0.6 eV, and some metals' were off by as large a share or more. A small shift whose initial- and final-state parts nearly cancel can be off by a larger one. A member with unlike atoms of an element gives the sort that its note names. Unless the quantity names an element, that atom can be of another element from one member to the next, as the one that binds comes first. Outside metals each face has its own zero, its vacuum level, so a change of binding energy between faces includes that of their potentials, and spectra wouldn't show it as it stands. Members can differ in their site and coverage, and their own records have the known errors."], "members": [{"member": "bare monoclinic ZrO₂(-111)", "note": "1s of N in SiMe3(NMe2), bonded to 2 C and Si, and to Zr of the surface; counted from free SiMe3(NMe2)'s N bonded to 2 C and Si; its sort is unchecked against measurements", "r²SCAN": 0.48, "HSE06": 0.52, "PBEsol": 0.45}, {"member": "hydroxylated monoclinic ZrO₂(-111), with 4.5 bridging OH per nm²", "note": "1s of N in SiMe3(NMe2), bonded to 2 C and Si, and to Zr of the surface; counted from free SiMe3(NMe2)'s N bonded to 2 C and Si; its sort is unchecked against measurements", "r²SCAN": -0.15, "HSE06": -0.11, "PBEsol": -0.19}], "agreement": {"margin": 0.1, "all methods": {"on_each_member's_sign": {"agree": 2, "disagree": 0}, "on_each_pair's_order": {"agree": 1, "disagree": 0}}, "HSE06 against r²SCAN": {"on_each_member's_sign": {"agree": 2, "disagree": 0}, "on_each_pair's_order": {"agree": 1, "disagree": 0}, "mean_difference": 0.04, "mean_absolute_difference_as_percent_of_the_mean_size": 12.7, "mean_absolute_difference_in_changes_between_members_as_percent_of_their_mean_size": 0.0}, "PBEsol against r²SCAN": {"on_each_member's_sign": {"agree": 2, "disagree": 0}, "on_each_pair's_order": {"agree": 1, "disagree": 0}, "mean_difference": -0.035, "mean_absolute_difference_as_percent_of_the_mean_size": 11.1, "mean_absolute_difference_in_changes_between_members_as_percent_of_their_mean_size": 1.6}}}, {"quantity": "C 1s binding energy from the clean face's vacuum level, in eV", "methods_and_checks": ["Plane-wave PAW DFT in VASP 6.6.1, as the difference of total energies with and without a core hole, corrected on a surface for the hole's periodic images. Each functional takes the same structure, which r²SCAN+rVV10 in our DFT code relaxed, mostly from a learned potential's proposal. Each element's binding energies are tied to one measured line, so the functionals' agreement on their size shows little, and it's their changes between members that test them. The runs have a frozen core, and on our test molecules r²SCAN's 2p shifts of Al, Si, P and S were on average 6 to 7% larger than all-electron PySCF's, by up to 0.6 eV, and some metals' were off by as large a share or more. A small shift whose initial- and final-state parts nearly cancel can be off by a larger one. A member with unlike atoms of an element gives the sort that its note names. Unless the quantity names an element, that atom can be of another element from one member to the next, as the one that binds comes first. Outside metals each face has its own zero, its vacuum level, so a change of binding energy between faces includes that of their potentials, and spectra wouldn't show it as it stands. Members can differ in their site and coverage, and their own records have the known errors."], "members": [{"member": "bare monoclinic ZrO₂(-111)", "note": "1s of C in SiMe3(NMe2), bonded to 3 H and Si; its sort is unchecked against measurements", "r²SCAN": 289.83, "HSE06": 289.87, "PBEsol": 289.85}, {"member": "hydroxylated monoclinic ZrO₂(-111), with 4.5 bridging OH per nm²", "note": "1s of C in SiMe3(NMe2), bonded to 3 H and N; its sort is unchecked against measurements", "r²SCAN": 290.08, "HSE06": 290.11, "PBEsol": 290.01}]}, {"quantity": "shift from free SiMe3(NMe2)'s C bonded to 3 H and Si, in eV", "methods_and_checks": ["Plane-wave PAW DFT in VASP 6.6.1, as the difference of total energies with and without a core hole, corrected on a surface for the hole's periodic images. Each functional takes the same structure, which r²SCAN+rVV10 in our DFT code relaxed, mostly from a learned potential's proposal. Each element's binding energies are tied to one measured line, so the functionals' agreement on their size shows little, and it's their changes between members that test them. The runs have a frozen core, and on our test molecules r²SCAN's 2p shifts of Al, Si, P and S were on average 6 to 7% larger than all-electron PySCF's, by up to 0.6 eV, and some metals' were off by as large a share or more. A small shift whose initial- and final-state parts nearly cancel can be off by a larger one. A member with unlike atoms of an element gives the sort that its note names. Unless the quantity names an element, that atom can be of another element from one member to the next, as the one that binds comes first. Outside metals each face has its own zero, its vacuum level, so a change of binding energy between faces includes that of their potentials, and spectra wouldn't show it as it stands. Members can differ in their site and coverage, and their own records have the known errors."], "members": [{"member": "bare monoclinic ZrO₂(-111)", "note": "1s of C in SiMe3(NMe2), bonded to 3 H and Si; counted from free SiMe3(NMe2)'s C bonded to 3 H and Si (the one at 289.62 eV in r²SCAN, 1.88 Å from its heavy neighbour); its sort is unchecked against measurements. Of its like atoms that share a line, only the one with the hole gives the shift. They differ in the gas, so a step to another member can include a change of atom.", "r²SCAN": 0.21, "HSE06": 0.22, "PBEsol": 0.17}, {"member": "hydroxylated monoclinic ZrO₂(-111), with 4.5 bridging OH per nm²", "note": "1s of C in SiMe3(NMe2), bonded to 3 H and Si; counted from free SiMe3(NMe2)'s C bonded to 3 H and Si; its sort is unchecked against measurements", "r²SCAN": -0.44, "HSE06": -0.43, "PBEsol": -0.5}], "agreement": {"margin": 0.1, "all methods": {"on_each_member's_sign": {"agree": 2, "disagree": 0}, "on_each_pair's_order": {"agree": 1, "disagree": 0}}, "HSE06 against r²SCAN": {"on_each_member's_sign": {"agree": 2, "disagree": 0}, "on_each_pair's_order": {"agree": 1, "disagree": 0}, "mean_difference": 0.01, "mean_absolute_difference_as_percent_of_the_mean_size": 3.1, "mean_absolute_difference_in_changes_between_members_as_percent_of_their_mean_size": 0.0}, "PBEsol against r²SCAN": {"on_each_member's_sign": {"agree": 2, "disagree": 0}, "on_each_pair's_order": {"agree": 1, "disagree": 0}, "mean_difference": -0.05, "mean_absolute_difference_as_percent_of_the_mean_size": 15.4, "mean_absolute_difference_in_changes_between_members_as_percent_of_their_mean_size": 3.1}}}, {"quantity": "shift from free SiMe3(NMe2)'s C bonded to 3 H and N, in eV", "methods_and_checks": ["Plane-wave PAW DFT in VASP 6.6.1, as the difference of total energies with and without a core hole, corrected on a surface for the hole's periodic images. Each functional takes the same structure, which r²SCAN+rVV10 in our DFT code relaxed, mostly from a learned potential's proposal. Each element's binding energies are tied to one measured line, so the functionals' agreement on their size shows little, and it's their changes between members that test them. The runs have a frozen core, and on our test molecules r²SCAN's 2p shifts of Al, Si, P and S were on average 6 to 7% larger than all-electron PySCF's, by up to 0.6 eV, and some metals' were off by as large a share or more. A small shift whose initial- and final-state parts nearly cancel can be off by a larger one. A member with unlike atoms of an element gives the sort that its note names. Unless the quantity names an element, that atom can be of another element from one member to the next, as the one that binds comes first. Outside metals each face has its own zero, its vacuum level, so a change of binding energy between faces includes that of their potentials, and spectra wouldn't show it as it stands. Members can differ in their site and coverage, and their own records have the known errors."], "members": [{"member": "bare monoclinic ZrO₂(-111)", "note": "1s of C in SiMe3(NMe2), bonded to 3 H and N; counted from free SiMe3(NMe2)'s C bonded to 3 H and N; its sort is unchecked against measurements", "r²SCAN": -0.48, "HSE06": -0.46, "PBEsol": -0.51}, {"member": "hydroxylated monoclinic ZrO₂(-111), with 4.5 bridging OH per nm²", "note": "1s of C in SiMe3(NMe2), bonded to 3 H and N; counted from free SiMe3(NMe2)'s C bonded to 3 H and N; its sort is unchecked against measurements", "r²SCAN": -1.08, "HSE06": -1.06, "PBEsol": -1.13}], "agreement": {"margin": 0.1, "all methods": {"on_each_member's_sign": {"agree": 2, "disagree": 0}, "on_each_pair's_order": {"agree": 1, "disagree": 0}}, "HSE06 against r²SCAN": {"on_each_member's_sign": {"agree": 2, "disagree": 0}, "on_each_pair's_order": {"agree": 1, "disagree": 0}, "mean_difference": 0.02, "mean_absolute_difference_as_percent_of_the_mean_size": 2.6, "mean_absolute_difference_in_changes_between_members_as_percent_of_their_mean_size": 0.0}, "PBEsol against r²SCAN": {"on_each_member's_sign": {"agree": 2, "disagree": 0}, "on_each_pair's_order": {"agree": 1, "disagree": 0}, "mean_difference": -0.04, "mean_absolute_difference_as_percent_of_the_mean_size": 5.1, "mean_absolute_difference_in_changes_between_members_as_percent_of_their_mean_size": 3.3}}}, {"quantity": "shift from the substrate's own line, of a surface atom that the species has changed, in eV", "methods_and_checks": ["Plane-wave PAW DFT in VASP 6.6.1, as the difference of total energies with and without a core hole, corrected on a surface for the hole's periodic images. Each functional takes the same structure, which r²SCAN+rVV10 in our DFT code relaxed, mostly from a learned potential's proposal. Each element's binding energies are tied to one measured line, so the functionals' agreement on their size shows little, and it's their changes between members that test them. The runs have a frozen core, and on our test molecules r²SCAN's 2p shifts of Al, Si, P and S were on average 6 to 7% larger than all-electron PySCF's, by up to 0.6 eV, and some metals' were off by as large a share or more. A small shift whose initial- and final-state parts nearly cancel can be off by a larger one. A member with unlike atoms of an element gives the sort that its note names. Unless the quantity names an element, that atom can be of another element from one member to the next, as the one that binds comes first. Outside metals each face has its own zero, its vacuum level, so a change of binding energy between faces includes that of their potentials, and spectra wouldn't show it as it stands. Members can differ in their site and coverage, and their own records have the known errors."], "members": [{"member": "bare monoclinic ZrO₂(-111)", "note": "3d5/2 of surface Zr bonded to 6 O, and to N of the species; its sort is unchecked against measurements", "r²SCAN": -0.11, "HSE06": -0.11, "PBEsol": -0.12}, {"member": "hydroxylated monoclinic ZrO₂(-111), with 4.5 bridging OH per nm²", "note": "3d5/2 of surface Zr bonded to 6 O, and to N of the species; its sort is unchecked against measurements", "r²SCAN": -0.08, "HSE06": -0.07, "PBEsol": -0.08}], "agreement": {"margin": 0.1, "all methods": {"on_each_member's_sign": {"agree": 1, "disagree": 0, "too_close_to_tell": 1}, "on_each_pair's_order": {"agree": 0, "disagree": 0, "too_close_to_tell": 1}}, "HSE06 against r²SCAN": {"on_each_member's_sign": {"agree": 1, "disagree": 0, "too_close_to_tell": 1}, "on_each_pair's_order": {"agree": 0, "disagree": 0, "too_close_to_tell": 1}, "mean_difference": 0.005, "mean_absolute_difference_as_percent_of_the_mean_size": null, "mean_absolute_difference_in_changes_between_members_as_percent_of_their_mean_size": null}, "PBEsol against r²SCAN": {"on_each_member's_sign": {"agree": 1, "disagree": 0, "too_close_to_tell": 1}, "on_each_pair's_order": {"agree": 0, "disagree": 0, "too_close_to_tell": 1}, "mean_difference": -0.005, "mean_absolute_difference_as_percent_of_the_mean_size": null, "mean_absolute_difference_in_changes_between_members_as_percent_of_their_mean_size": null}}}]}